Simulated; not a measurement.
{"formula": "SrMg2MnH8", "space_group": "P-3m1", "property": "altermagnetism and spin splitting", "method": {"name": "r²SCAN", "program": "dft", "known_error": "Its classing of a given order agreed with a second analysis for all 137 antiferromagnets in our tests, so it is as sure as the calculated order and structure."}, "notes": ["The remaining notes are on the crystal's structure and ground state.", "r²SCAN can choose the wrong magnetic order, or give one to a crystal that really has none."], "caution": "The crystal's structure or ground state is in some doubt; see the notes after the results.", "values": {"is_altermagnet": false, "largest_spin_moment_within_a_sphere_μB": 0.75}, "structure": {"cell": {"a": 4.567, "c": 6.495}, "sites": [["Sr", "1a", 0, 0, 0], ["Mg", "2d", "1/3", "2/3", 0.3783], ["Mn", "1b", 0, 0, 0.5], ["H", "2d", "1/3", "2/3", 0.0855], ["H", "6i", 0.1677, 0.8323, 0.6406]], "relaxed_in": "r²SCAN", "starting_structure": "a calculated one, made by putting other elements into a structure from the Materials Project or the Crystallography Open Database and relaxing it with the learned potential PET-OMat"}, "ground_state": {"method": "r²SCAN", "program": "dft", "energy_above_hull_meV_per_atom": 0, "magnetic_order": "antiferromagnetic"}, "notes_on_the_results": {"notes": ["In the calculated order, spins are parallel out to 4.57 Å, and opposed in all of the Mn–Mn pairs at 6.49 Å and in none at 7.91 Å. The real crystal's pattern can be another.", "It isn't an altermagnet, since a translation takes one spin's atoms to the other's, which makes the two spins' bands the same at every k-point. None of the orders that were searched is one.", "The remaining notes are on the crystal's structure and ground state.", "Without a U, the gap in r²SCAN of a compound with moments on an open d shell can be several times too narrow."]}}